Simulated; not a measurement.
{"material": "amorphous Sn₅₂In₂₀W₁₈Zn₁₀ oxide", "nominal_atomic_percent": {"In": 6.71, "O": 66.44, "Sn": 17.45, "W": 6.04, "Zn": 3.36}, "how_its_cells_were_made": "The learned potential PET-MAD-S 1.6 cooled 6 melts of about 99 atoms (starting temperature 3200 to 3800 K) at 69 to 84 K/ps, with its pressure corrected to DFT's, to 45% of their starting temperature, and then to 300 K in a few ps. VASP, in r²SCAN+rVV10 without spin, then relaxed each glass's atoms and volume at 0 K. Springs kept the hot anions from pairing. So fast a quench leaves more disorder than a real glass has, and the composition may really crystallise or unmix.", "cell": "Number 1 of 6. One cell's values scatter about the glass's.", "atoms_in_the_cell": {"In": 6, "O": 64, "Sn": 17, "W": 6, "Zn": 3}, "structure": {"method": "A learned potential's quench, last relaxed in r²SCAN+rVV10 by our DFT code.", "cubic_cell_side_angstrom": 10.976, "positions_angstrom": {"In": [[8.22, 0.15, 1.97], [2.52, 7.42, 0.0], [2.45, 6.18, 5.64], [0.77, 5.89, 8.37], [6.3, 1.8, 8.89], [8.33, 0.07, 6.82]], "O": [[7.09, 5.88, 1.84], [9.74, 7.21, 4.3], [4.23, 6.87, 1.38], [9.97, 6.72, 7.48], [7.67, 2.84, 10.1], [6.27, 0.72, 2.57], [3.34, 5.88, 9.44], [5.66, 10.06, 10.63], [0.01, 2.87, 7.69], [4.46, 5.74, 6.74], [1.78, 5.52, 0.8], [2.98, 9.32, 9.79], [2.1, 9.53, 3.91], [0.39, 10.81, 0.73], [10.89, 4.57, 9.85], [0.31, 4.06, 2.29], [3.89, 7.65, 5.0], [4.08, 10.96, 5.12], [0.42, 5.19, 5.77], [8.2, 1.98, 7.72], [8.23, 8.45, 8.84], [7.54, 6.5, 6.3], [2.12, 4.54, 7.38], [4.57, 0.54, 8.41], [8.38, 5.3, 9.7], [6.95, 7.91, 0.04], [8.76, 4.41, 7.17], [3.38, 0.45, 1.26], [2.25, 1.92, 6.22], [2.61, 10.07, 7.03], [6.95, 7.61, 4.01], [5.44, 4.74, 10.42], [3.47, 3.64, 1.68], [0.93, 7.57, 9.65], [6.34, 3.03, 4.93], [5.02, 1.76, 10.73], [8.52, 10.41, 0.01], [0.06, 0.08, 5.74], [1.7, 7.38, 7.12], [2.59, 4.16, 4.74], [1.32, 1.01, 3.47], [0.13, 10.28, 8.78], [10.93, 2.88, 4.97], [5.63, 8.53, 6.98], [7.8, 9.09, 2.38], [4.95, 9.04, 2.69], [2.04, 1.14, 9.84], [8.62, 4.46, 4.39], [2.13, 8.71, 1.54], [6.11, 6.41, 8.61], [9.77, 9.95, 3.52], [9.12, 4.14, 0.98], [8.48, 1.22, 5.04], [6.3, 0.37, 6.23], [5.38, 5.45, 4.22], [7.18, 10.72, 8.62], [8.34, 9.27, 5.71], [6.41, 3.38, 1.84], [9.56, 1.56, 2.38], [10.2, 1.85, 10.01], [5.24, 3.53, 8.11], [4.27, 2.14, 3.64], [10.25, 6.62, 1.04], [2.06, 6.47, 3.51]], "Sn": [[1.81, 10.56, 2.18], [9.25, 3.39, 8.88], [6.23, 7.76, 1.91], [8.11, 6.58, 8.24], [3.93, 0.09, 10.28], [4.79, 2.05, 1.72], [1.62, 8.92, 8.32], [10.29, 1.12, 4.15], [2.02, 0.06, 5.3], [6.94, 4.54, 3.41], [5.76, 1.08, 4.48], [5.71, 7.06, 5.59], [4.71, 10.22, 6.89], [7.24, 4.5, 0.24], [3.3, 8.02, 3.1], [2.11, 4.62, 2.78], [9.48, 5.72, 5.71]], "W": [[7.31, 9.48, 10.07], [10.7, 5.0, 0.76], [4.79, 5.23, 8.52], [1.1, 3.3, 6.34], [8.66, 8.63, 4.08], [0.39, 0.55, 10.07]], "Zn": [[3.95, 5.09, 0.55], [4.46, 3.77, 4.86], [8.1, 2.99, 5.91]]}}, "density": {"method": "The volume that VASP's r²SCAN+rVV10 gave after the learned potential's quench.", "known_error": "It was 4% from the measured density (root mean square) in 45 oxide glasses and dense films.", "g_per_cm3": 6.32}, "thermal_conductivity": {"method": "Calculated by the harmonic theory of Allen and Feldman, in r²SCAN+rVV10 without spin, by our plane-wave PAW DFT code. That relaxed the cell's atoms again at its volume, to 0.003 eV/Å, and found its force constants by perturbation theory, at 500 eV and Γ. They were interpolated to 4×4×4 wavevectors, with the long-ranged forces of the Born charges. A mode's diffusivity sums its couplings to the others by the heat flux, and we gave that sum's delta function a Gaussian's standard deviation of 1.1 meV, which is four spacings of the lower half of the modes. The modes have Bose–Einstein statistics, and the structure is frozen at every temperature. Anharmonicity, the long free paths of sound waves, any electrons' heat and a film's interfaces are left out.", "known_error": "It usually reads low, and it failed its check on films. For about 55 bulk oxide glasses at room temperature, it gave a median 0.8 of the measured value, and 0.65 to 1.1 for eight in ten. About a quarter of those were measured as diffusivities, which we multiplied by our own heat capacities. For 19 oxide and nitride films the median was 0.8 too, but that range was 0.5 to 1.6, and it predicted the changes between one laboratory's films no better than assuming none. In–Zn and In–Ga–Zn oxides read 0.45 to 0.75, and no oxide of Hf or Zr could be checked. Other temperatures are nearly unchecked, and the cold values can be much lower still, as Si₃N₄'s was at 100 K.", "at_300_k_w_per_m_k": 0.623, "along_x_y_and_z_at_300_k_w_per_m_k": [0.588, 0.603, 0.678], "by_temperature_w_per_m_k": {"100 K": 0.349, "150 K": 0.457, "200 K": 0.532, "250 K": 0.585, "300 K": 0.623, "400 K": 0.671, "500 K": 0.698, "600 K": 0.714}}, "dielectric_response": {"method": "Perturbation theory in r²SCAN+rVV10 by our DFT code, on a shifted 2×2×2 mesh, with the ions' part from the harmonic modes at Γ. One soft mode can dominate that part in a cell.", "known_error": "These weren't themselves checked against measurements. In 356 oxide cells both constants were a median 2% above those of a method in VASP, whose static constant erred by about 25% against measured oxides. That one was 1.6 to 1.8 times too high for five of nine films with much La or Zr, and only 0.4 to 0.6 of the four highest measured constants, those of Nb₂O₅, SrTa₂O₆, LaLuO₃ and a bismuth borate.", "electronic_dielectric_constant": 3.98, "static_dielectric_constant": 12.9, "mean_born_charges_e": {"In": 3.43, "O": -2.02, "Sn": 4.15, "W": 5.29, "Zn": 2.11}}, "run_times": ["r²SCAN+rVV10 relaxation, perturbation theory with a field and Allen–Feldman sums in our DFT code (96 atoms): 550 s on 16 vCPUs (AMD EPYC)."]}